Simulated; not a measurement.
{"what": "The least recoil energy that knocks N off a surface, as in sputtering and in the ion step of plasma atomic layer etching", "surface": "bare Cu(110), then modified (added N: 1 in the cell, or 1.4 per nm²)", "kick": "It's given to the N atom, along the outward normal.", "series": "Other records change the material, its ending, the modifier, its coverage, the kicked atoms or the angle.", "method": "Born–Oppenheimer molecular dynamics in plane-wave PAW DFT, with r²SCAN in VASP, a cutoff of 400 eV and no dipole correction. It has a shifted 2×2 mesh, Gaussian smearing of 0.2 eV, whose free energy it follows, and the PAW files Cu and N.", "search": "The kicked atoms are given one common velocity, and the rest start still, at 0 K. Velocity Verlet moves them on VASP's forces, with no thermostat and a time step that keeps each move under about 0.1 Å. As bonds stretch, the electrons are solved again from spin-polarised starts, and a lower state is taken. A trial near the threshold then goes back to about where that state became the lower. The energy that it still gains is added to the outward motion of the kicked atoms and their ligands. A trial ends once the leading atom has turned back, or has come clear, with whatever it carries, by 2.5 Å more than the covalent radii's sum and at least 4 Å, or by 0.8 Å less once it's over the whole slab and pulled by under 0.2 eV/Å. One that does neither in 1.6 ps or 700 steps, or that nears the slab's next image, counts as not leaving. One that is clear counts as leaving if it has energy to spare. That is its kinetic energy along the normal, less the binding that remains and the numerical drift of the total energy, of which a hot molecule, or one with atoms that weren't kicked, is charged only its rise's share. The binding comes from the slab and the fragment calculated apart, each neutral and as it stands. Kicks are tried until one that takes it off and one that doesn't lie within 6%. That assumes that a stronger kick never does less, which can fail where the atom runs into others or can take them with it. Where that seemed likely, a weaker kick was tried too.", "limits": "This is one site and one direction, and counts only the first flight. What leaves is taken to be neutral, and the electrons stay in their lowest state that was found. Their total spin is free to change, which a real flight may be too quick for, and would then cost more. There are no vibrations, which would spread the threshold, and no spin–orbit coupling, which would lower it for a heavy open-shell atom. It isn't the ion energy at which sputtering begins, since an ion passes on only part of its energy, and that has to be turned outwards.", "check_against_measurements": "Three thresholds in r²SCAN were checked against electron-beam damage. A threshold's largest part is the energy to free an atom, which was checked by 24 elements' cohesive energies, without zero-point or spin–orbit terms. In r²SCAN those are a mean of 0.36 eV (6%) off, and the differences between elements 0.51 eV (25%), of which 94% have the right sign. The three thresholds meet the marks that were set beforehand, but those differences miss theirs, of 20%, so a comparison between elemental solids is rough. Its bonds to other elements weren't checked.", "slab": "Cu₆₄N, over 72 Å². The slab was cut from the bulk crystal, with 8 atomic layers. The lowest 3 are held at the bulk's places. The modified layer is the lowest, in r²SCAN+rVV10 in our DFT code, of those that learned potentials proposed after 4,639 trial structures. A plasma leaves a layer that is less ordered, and often thicker. Its lattice is r²SCAN+rVV10's, from our DFT code. Its free atoms were relaxed in r²SCAN in VASP, to a largest force of 0.03 eV/Å.", "threshold_in_r²SCAN": {"eV": 4.66, "between_eV": [4.539, 4.789], "found": "as the middle of those two kicks, to within 2.7%", "the_N_leaves_just_above_it_as": "N", "ratio_to_the_frozen_removal_energy": 1.03}, "the_kicked_atoms": {"about": "In r²SCAN, before the kick. Bonds are judged by distance, up to 1.25 times the covalent radii's sum, but none is counted between a compound's cations, and only one for an H on a non-metal. Bader's charges scatter by about 0.1 e between like atoms.", "kicked_mass_Da": 14.0, "depth_of_the_N_under_the_highest_atom_Å": 0.0, "bonds_to_the_rest_Å": {"N–Cu": [1.95, 1.99, 1.99, 1.99, 1.99]}, "Bader_charges_e": {"the_kicked_N": -1.11, "mean_of_the_atoms_that_hold_it": {"Cu": 0.21}}}, "frozen_removal_energy": {"about": "The energy to take the kicked atoms far away with every atom frozen, theirs and the slab's, as single points on the r²SCAN structure. The slab and the free atoms are each neutral, and each the lowest that a few starting spins led to. The other methods start from r²SCAN's electronic states, and only rVV10 has long-range dispersion. Nothing relaxes, so it's more than a desorption energy.", "eV": {"r²SCAN": 4.53, "r²SCAN+rVV10": 4.67, "PBEsol": 5.31, "RPBE": 4.1}, "the_methods": "agree that it costs energy", "spread_eV": 1.2, "spread_%_of_r²SCAN's": 26.6, "moments_in_r²SCAN_μB": {"free N": 3, "the slab that is left": 0.0}}, "trials_in_r²SCAN": [{"kick_eV": 4.539, "outcome": "the N turned back", "after_fs": 180, "steps_calculated": 74, "highest_rise_Å": 2.73, "gained_by_changes_of_spin_state_eV": 0.01, "drift_of_the_total_energy_%_of_the_kick": 0.3}, {"kick_eV": 4.789, "outcome": "N leaves", "after_fs": 82, "steps_calculated": 40, "highest_rise_Å": 2.92, "kinetic_energy_along_the_normal_eV": 0.24, "binding_that_remains_eV": 0.1, "spare_eV": 0.12, "gained_by_changes_of_spin_state_eV": 0.01, "drift_of_the_total_energy_%_of_the_kick": 0.4}, {"kick_eV": 6.645, "outcome": "N leaves", "after_fs": 49, "steps_calculated": 38, "highest_rise_Å": 3.21, "drift_of_the_total_energy_%_of_the_kick": 0.3}], "the_slowest_flight_that_left": {"about": "In r²SCAN, after the kick of 4.789 eV. The rise, the kinetic energy and the pull are along the normal, for the centre of mass of the kicked atoms with any ligands that hung on them, less any that have broken away. Their moment is that within the PAW spheres, which hold only part of it.", "columns": ["fs", "rise_Å", "kinetic_energy_eV", "the_cell's_potential_energy_eV", "pull_back_eV_per_Å", "moment_μB"], "rows": [[6.83, 0.54, 3.93, 0.84, 2.76, 0.0], [14.98, 1.06, 2.21, 2.53, 3.23, 0.83], [26.64, 1.58, 0.98, 3.71, 1.47, 1.48], [40.11, 2.01, 0.55, 4.13, 0.69, 1.72], [62.56, 2.54, 0.32, 4.35, 0.26, 1.84]], "hardest_pull_eV_per_Å": 3.69, "at_a_rise_of_Å": 0.89, "as_N_comes_clear": {"angle_from_the_normal_deg": 3, "kinetic_energy_of_its_sideways_motion_eV": 0.0, "kinetic_energy_of_the_slab_eV": 0.2, "largest_move_of_an_atom_of_the_slab_Å": 0.24}}, "least_energy_of_a_particle_that_could_give_the_kick": {"about": "By the kinematics of one elastic head-on collision, from the r²SCAN threshold. They hold only for one direct hit from behind the atom, as by an electron that has crossed a thin foil, and aren't thresholds for a plasma's ions.", "an_ion_eV": {"He": 6.75, "Ne": 4.82, "Ar": 6.07, "Kr": 9.5, "Xe": 13.4}, "an_electron_keV": 29.0}, "tests_of_the_method": {"The frozen removal energy in r²SCAN on a Γ-centred 3×5 mesh": {"eV": 4.37, "difference_eV": -0.17, "difference_%": -3.7}}, "structure": {"about": "In Å, with atoms counted from 0.", "cell": [[10.07, 0.0, 0.0], [0.0, 7.121, 0.0], [0.0, 0.0, 23.2]], "symbols": ["Cu", "Cu", "Cu", "Cu", "Cu", "Cu", "Cu", "Cu", "Cu", "Cu", "Cu", "Cu", "Cu", "Cu", "Cu", "Cu", "Cu", "Cu", "Cu", "Cu", "Cu", "Cu", "Cu", "Cu", "Cu", "Cu", "Cu", "Cu", "Cu", "Cu", "Cu", "Cu", "Cu", "Cu", "Cu", "Cu", "Cu", "Cu", "Cu", "Cu", "Cu", "Cu", "Cu", "Cu", "Cu", "Cu", "Cu", "Cu", "Cu", "Cu", "Cu", "Cu", "Cu", "Cu", "Cu", "Cu", "Cu", "Cu", "Cu", "Cu", "Cu", "Cu", "Cu", "Cu", "N"], "positions": [[1.259, 1.78, 2.0], [1.259, 5.34, 2.0], [3.776, 1.78, 2.0], [3.776, 5.34, 2.0], [6.294, 1.78, 2.0], [6.294, 5.34, 2.0], [8.811, 1.78, 2.0], [8.811, 5.34, 2.0], [2.518, 3.56, 3.259], [2.518, 0.0, 3.259], [5.035, 3.56, 3.259], [5.035, 0.0, 3.259], [7.552, 3.56, 3.259], [7.552, 0.0, 3.259], [0.0, 3.56, 3.259], [0.0, 0.0, 3.259], [3.776, 5.34, 4.518], [3.776, 1.78, 4.518], [6.294, 5.34, 4.518], [6.294, 1.78, 4.518], [8.811, 5.34, 4.518], [8.811, 1.78, 4.518], [1.259, 5.34, 4.518], [1.259, 1.78, 4.518], [5.039, -0.009, 5.796], [5.039, 3.569, 5.796], [7.557, 0.006, 5.796], [7.557, 3.555, 5.796], [-0.005, 0.006, 5.796], [-0.005, 3.555, 5.796], [2.513, -0.009, 5.796], [2.513, 3.569, 5.796], [6.281, 1.78, 7.069], [6.31, 5.34, 7.068], [8.81, 1.78, 7.115], [8.81, 5.34, 7.073], [1.27, 1.78, 7.07], [1.24, 5.34, 7.068], [3.775, 1.78, 6.985], [3.775, 5.34, 7.072], [7.553, 3.598, 8.344], [7.553, -0.038, 8.344], [-0.003, 3.598, 8.344], [-0.003, -0.038, 8.344], [2.501, 3.651, 8.362], [2.501, -0.09, 8.362], [5.049, 3.65, 8.361], [5.049, -0.09, 8.361], [8.809, 5.34, 9.703], [8.81, 1.78, 9.688], [1.33, 5.34, 9.848], [1.171, 1.78, 9.544], [3.775, 5.34, 9.874], [3.774, 1.78, 9.324], [6.219, 5.34, 9.847], [6.378, 1.78, 9.544], [0.004, 0.011, 10.833], [0.004, 3.55, 10.833], [2.526, 0.279, 10.897], [2.526, 3.282, 10.897], [5.024, 0.278, 10.897], [5.025, 3.283, 10.897], [7.545, 0.011, 10.833], [7.545, 3.549, 10.833], [3.778, 1.781, 11.271]], "held_atoms": [0, 1, 2, 3, 4, 5, 6, 7, 8, 9, 10, 11, 12, 13, 14, 15, 16, 17, 18, 19, 20, 21, 22, 23], "kicked_atoms": [64], "direction_of_the_kick": [0, 0, 1], "moves_of_over_0.2_Å_by_the_end_of_the_trial_at_4.789_eV": {"Cu 53": [0.0, 0.0, 0.24], "N 64": [0.05, 0.0, 2.92]}}, "run_times": ["r²SCAN relaxation in VASP (65 atoms): 970 s on 32 vCPUs (AMD EPYC).", "single point in VASP (r²SCAN), 6 runs (64 to 65 atoms): 233 to 1,331 s each on 32 vCPUs (AMD EPYC).", "single points of a free atom or molecule in VASP, in several spin states (r²SCAN) (1 atoms): 18 s on 16 vCPUs (AMD EPYC).", "a leg of a r²SCAN trajectory in VASP, 6 runs (65 atoms): 1,807 to 5,275 s each on 32 vCPUs (AMD EPYC, Intel Xeon).", "single points in VASP (r²SCAN, r²SCAN+rVV10, PBEsol, RPBE), 2 runs (64 to 65 atoms): 385 to 432 s each on 32 vCPUs (AMD EPYC, Intel Xeon).", "single points of a free atom or molecule in VASP, in several spin states (r²SCAN, r²SCAN+rVV10, PBEsol, RPBE) (1 atoms): 28 s on 16 vCPUs (AMD EPYC).", "r²SCAN single point in VASP, with Bader's charges by critic2 (65 atoms): 516 s on 32 vCPUs (Intel Xeon)."]}